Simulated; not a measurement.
{"formula": "Ni2PtAu", "space_group": "P4/nmm", "property": "magnetocrystalline anisotropy and orbital moments", "method": {"name": "r²SCAN with spin–orbit coupling, in the projected form, by second variation, summed by tetrahedra", "program": "dft", "known_error": "On 20 ferromagnetic metals in our tests, given their measured structures and orders, it had the measured easy direction for 16 and the anisotropy constant within a factor of two for 10, but another order can reverse its sign. r²SCAN has no unique form for spins that can tilt. On 60 random magnets with small cells, in the DFT code but with smearing, older PAW data and coarser k-meshes, the spin–orbit part in its multicollinear form, which we trust less, differed from the projected form's by a median of 21%, and had the other sign for 6. In the projected form, second variation came within 10% of self-consistent runs for 56 of the 58 of those that had both."}, "notes": ["The anisotropy field is 2K/M, the magnetic hardness is √(K/μ₀M²), and the bound on the energy product is for a coercivity as large as that field.", "With so heavy an element, second variation can be a third off a self-consistent result.", "The anisotropy is for 0 K, and includes the dipolar energy. We haven't tested the orbital moments against measurements.", "An element's sites are numbered as they come in the structure.", "The remaining notes are on the crystal's structure and ground state.", "r²SCAN can give a metal moments that are too large, or that the real one lacks, and can choose the wrong order."], "caution": "The crystal's structure or ground state is in some doubt; see the notes after the results.", "values": {"anisotropy_constant_MJ_per_m3": 0.68, "anisotropy_energy_meV_per_magnetic_atom": 0.12, "easy_axis": "c", "direction_is_clear_of_the_k_point_error": true, "anisotropy_field_T": 4.2, "magnetic_hardness_parameter": 2.25, "bound_on_the_energy_product_kJ_per_m3": 34, "spin_magnetisation_T": 0.41, "orbital_moments_μB": {"spins along c": {"Ni1": 0.045, "Ni2": 0.035, "Pt": 0.096}, "spins along a": {"Ni1": 0.029, "Ni2": 0.036, "Pt": 0.104}}}, "structure": {"origin_choice": 2, "cell": {"a": 2.744, "c": 14.43}, "sites": [["Ni", "2c", 0.25, 0.25, 0.0503], ["Ni", "2c", 0.25, 0.25, 0.2913], ["Pt", "2c", 0.25, 0.25, 0.8282], ["Au", "2c", 0.25, 0.25, 0.5796]], "relaxed_in": "r²SCAN", "starting_structure": "a calculated one from the Alexandria database"}, "ground_state": {"method": "r²SCAN", "program": "dft", "energy_above_hull_meV_per_atom": 66, "magnetic_order": "ferromagnetic", "kind_of_order_is_decided_in_this_method": false}, "notes_on_the_results": {"notes": ["Spin–orbit coupling is added to the collinear state by second variation. In r²SCAN the spin moments within atomic spheres are Ni1 0.86, Ni2 0.86, Pt 0.34 μB. The magnetic atoms are taken to be those of Ni1 and Ni2.", "The easy axis is c. Spins at right angles to it, along a, cost 0.116 meV per magnetic atom more, so K = 0.68 MJ/m³, to within about 0.10 from the k-points and how they are summed.", "In meV per magnetic atom, the energy along a less that along c is made of +0.105 from spin–orbit coupling in second variation with smearing, +0.015 from removing the smearing and −0.005 from the dipolar fields between the atoms (without a sample's shape). Half the change in each element's spin–orbit energy is Ni +0.031, Pt +0.219, Au −0.013. That splits what two elements cause together equally between them, and would add up to the first part if second order were exact. Here the shares add up to +0.237, which is far from it, so they are at best a rough guide to which element causes the anisotropy.", "Orbital moments are means over a site's atoms, projected on orthogonalised (Löwdin) atomic orbitals, in second variation, and positive where parallel to the atom's spin.", "The dipolar part is summed over the spin density of the run without spin–orbit coupling. It leaves out each atom's field on itself, taking an atom to be all the points that lie nearest to it.", "In its projected form, r²SCAN sees the spin density only along the direction that is being tested, so a tilt of the spins away from that direction has no exchange field.", "By the DFT code's own check, second variation's spin–orbit part may be off even in sign, through terms of higher order in the coupling or too coarse a k-mesh.", "The finest k-mesh has 10,800 points. The directions' energies are summed on it by tetrahedra, which have no smearing but converge more slowly with the k-mesh. The density, the spin and orbital moments and the elements' shares have a Gaussian smearing of 0.1 eV. The PAW data and the cutoff, of 627 eV, are the defaults of the DFT code.", "The remaining notes are on the crystal's structure and ground state.", "The magnetic order is undecided, since the lowest states are too close to rank with confidence."]}, "run_times": {"this_property": ["r²SCAN single point (8 atoms, 400 k-points, spin-polarised): 25 s on 4 vCPUs (Intel Xeon).", "NumPy and SciPy, dipolar sum over the spin density: 3 s on 4 vCPUs (Intel Xeon).", "r²SCAN single point with force-theorem magnetic anisotropy, continued from the converged state, 2 runs (8 atoms, 400 k-points, spin-polarised): 3.5 min (3,200-point k-mesh for the non-self-consistent bands) and 7.7 min (10,800-point k-mesh for the non-self-consistent bands) on 4 vCPUs (Intel Xeon).", "Together these used 47 vCPU-minutes."]}}